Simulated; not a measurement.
{"formula": "NbPtSe4", "space_group": "Cm", "property": "relaxed structure and formation energy", "method": {"name": "r²SCAN+rVV10", "program": "dft", "known_error": "On layered crystals in our tests, it missed measured formation enthalpies by 0.08 eV per atom and volumes by 1.9% on average. Its competing phases and elements may have used any of our builds. Put on one zero, their energies agreed within 0.13 meV per atom in nine of ten, but about one magnetic run in fifty ended in another state."}, "notes": ["A learned potential took the relaxation's first steps, and DFT finished it. No distortion of lower symmetry was looked for, except any that an order of spins or orbitals brings, so the crystal may be unstable against one.", "The values with spin–orbit coupling rest on a further run, with no atom moved. All the others leave it out.", "The hull is built from a list of measured and predicted phases of these elements, in the same method. Most of those were relaxed by a learned potential and then loosely by DFT, which in a few left the potential's cell as it was.", "In our tests the cohesive energies of 22 transition metals missed by 0.4 eV per atom on average, and a compound carries its elements' errors in proportion.", "The states at the Fermi level are averaged over about 0.1 eV.", "A label such as Se1 counts that element's sites, in the structure's order.", "The formation energy is relative to fcc Pt, bcc Nb and trigonal Se.", "Our list of phases has no other structure of this formula, so none was compared."], "structure": {"cell": {"a": 12.764, "b": 3.563, "c": 6.043, "beta": 102.33}, "sites": [["Pt", "2a", 0, 0, 0], ["Nb", "2a", 0.4962, 0, 0.5841], ["Se", "2a", 0.1077, 0, 0.4089], ["Se", "2a", 0.391, 0, 0.1419], ["Se", "2a", 0.6358, 0, 0.9346], ["Se", "2a", 0.8561, 0, 0.6264]], "relaxed_in": "r²SCAN+rVV10", "before_relaxation": {"source": "a calculated one from the Alexandria database", "space_group": "Cm", "cell": {"a": 13.571, "b": 3.591, "c": 6.107, "beta": 103.3}, "sites": [["Pt", "2a", 0, 0, 0], ["Nb", "2a", 0.4944, 0, 0.5869], ["Se", "2a", 0.1007, 0, 0.4152], ["Se", "2a", 0.3973, 0, 0.1423], ["Se", "2a", 0.6294, 0, 0.938], ["Se", "2a", 0.8608, 0, 0.6231]]}}, "values": {"formation_energy_eV_per_atom": -0.62, "energy_above_hull_meV_per_atom": 105, "cohesive_energy_eV_per_atom": 4.57, "band_gap_eV": 0.0, "states_at_fermi_level_per_eV_per_atom": 0.63, "unenhanced_sommerfeld_coefficient_mJ_per_K2_per_mol_of_atoms": 1.49, "density_g_per_cm3": 7.47, "volume_Å3_per_atom": 22.37, "magnetic_order": "none", "formation_energy_with_spin_orbit_eV_per_atom": -0.615, "band_gap_with_spin_orbit_eV": 0.0, "states_at_fermi_level_with_spin_orbit_per_eV_per_atom": 0.63, "dimensions_of_bonding": 2, "is_polar": true, "nearest_neighbours_Å": {"Nb–Se": 2.46, "Pt–Se": 2.52}, "neighbours": {"Pt": "6 Se at 2.52 to 2.59 Å and 2 Nb at 3.07 Å [PtSe₆ octahedron, angles 84 to 104°]", "Nb": "6 Se at 2.46 to 2.72 Å and 2 Pt at 3.07 Å [NbSe₆ octahedron, uneven bonds, angles 79 to 108°]", "Se1": "1 Pt at 2.56 Å and 2 Nb at 2.64 Å", "Se2": "2 Pt at 2.52 Å and 1 Nb at 2.72 Å", "Se3": "1 Nb at 2.46 Å and 2 Pt at 2.57 Å", "Se4": "2 Nb at 2.58 Å and 1 Pt at 2.59 Å"}, "shortest_distances_of_other_pairs_Å": {"Pt–Pt": 3.56, "Nb–Nb": 3.56}, "lowest_mixture_of_other_formulas": [{"formula": "NbSe2", "space_group": "P6_3/mmc", "share_of_atoms": 0.5, "formation_energy_eV_per_atom": -1.009, "structure_is_from": "the Materials Project"}, {"formula": "PtSe2", "space_group": "P-3m1", "share_of_atoms": 0.5, "formation_energy_eV_per_atom": -0.443, "structure_is_from": "the Materials Project"}], "energy_above_that_mixture_meV_per_atom": 105}, "notes_on_the_results": {"notes": ["Through its 6 Se, Pt shares edges with 2 Pt and 4 Nb. Through its 6 Se, Nb shares edges with 4 Pt and 2 Nb.", "The strongest bonds, judged by their lengths, form layers, and the shortest contact between those is Se–Se at 3.63 Å.", "No lower state came from starting with parallel or opposed spins. The first, coarse run had moments, which died in the relaxation."]}, "run_times": {"relaxation_and_ground_state": ["The learned potential PET-MAD, first guess at the structure, which DFT may not use (6 atoms): 12 s on 4 vCPUs (Intel Xeon).", "r²SCAN+rVV10 single point, 8 runs (6 atoms): from 11 s (240 k-points, light settings) to 28 s (240 k-points, spin-polarised, light settings) on 4 vCPUs (AMD EPYC), summing to 2.5 min.", "r²SCAN+rVV10 single point, 4 runs (12 atoms, spin-polarised, light settings): from 18 s (120 k-points) to 34 s (144 k-points) on 16 vCPUs (AMD EPYC), summing to 97 s.", "r²SCAN+rVV10 relaxation, 3 runs (6 atoms): from 25 s (240 k-points, spin-polarised, 8 steps) to 36 s (756 k-points, 7 steps) on 16 vCPUs (AMD EPYC), summing to 94 s.", "r²SCAN+rVV10 single point with band energies (6 atoms, 360 k-points, bands at 477 k-points): 14 s on 16 vCPUs (AMD EPYC).", "r²SCAN+rVV10 single point with density of states (6 atoms, 128 k-points, 1,024-point k-mesh for the density of states): 13 s on 16 vCPUs (AMD EPYC).", "r²SCAN+rVV10+SOC single point with density of states (6 atoms, 128 k-points, 1,024-point k-mesh for the density of states): 31 s on 16 vCPUs (AMD EPYC).", "Together these used 77 vCPU-minutes."]}}